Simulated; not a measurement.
{"formula": "SrIn2P2", "space_group": "R-3m", "property": "Seebeck coefficient against doping and temperature", "of": {"carriers": "electrons"}, "method": {"name": "Boltzmann equation at a constant relaxation time, on r²SCAN's bands with spin–orbit coupling and without rVV10", "program": "The DFT code and BoltzTraP2 26.3.1", "known_error": "In our tests on 18 doped crystals with gaps under 1 eV in r²SCAN, it missed 76 measured coefficients by 24 μV/K in the median, and nine in ten by under 100. Our checks add no k-points between the lines that a note describes, so a value can occasionally be off by several times what they show, above all where many bands cross near an edge, as in a supercell."}, "notes": ["Each mass is that of one parabolic band with as many electrons and the same conductivity or Seebeck coefficient. Those are of the electrons alone, and count the undoped crystal's own among them.", "The values without an axis are for grains of all orientations side by side.", "While one sign of carrier conducts, the coefficient depends on how the relaxation time changes with energy, and not on its length. The second set of values has scattering in proportion to the density of states, which in doped crystals missed measurements by more, nearly always falling short, and sometimes had the wrong sign.", "Doping only moves the Fermi level in the static crystal's bands, which is crude at 10²¹ per cm³. Phonon drag and polarons are left out, and whether the crystal can be so doped or so heated isn't calculated."], "caution": "Some of these results are doubtful; see the notes after them.", "structure": {"cell": {"a": 4.111, "c": 26.749}, "sites": [["Sr", "3a", 0, 0, 0], ["In", "6c", 0, 0, 0.4481], ["P", "6c", 0, 0, 0.2609]], "relaxed_in": "r²SCAN+rVV10", "starting_structure": "a calculated one from the Alexandria database"}, "values": {"net_doping_per_cm3": [1e+18, 1e+19, 1e+20, 1e+21], "seebeck_coefficient_microvolt_per_K": {"300 K": [-216, -79, -119, -64], "600 K": [-372, -228, -202, -110], "900 K": [-520, -392, -270, -143]}, "seebeck_coefficient_with_scattering_by_density_of_states_microvolt_per_K": {"300 K": [-164, -31, 75, -41], "600 K": [-261, -90, 30, -18], "900 K": [-347, -179, -28, 5]}, "seebeck_coefficient_by_axis_microvolt_per_K": {"a": {"300 K": [-219, -82, -137, -66], "600 K": [-389, -248, -224, -114], "900 K": [-578, -419, -289, -147]}, "c": {"300 K": [-212, -74, -82, -52], "600 K": [-344, -190, -145, -92], "900 K": [-397, -325, -212, -124]}}, "conductivity_over_relaxation_time_1e18_per_ohm_m_s": {"300 K": [0.23, 1.9, 10, 67], "600 K": [0.17, 1.5, 9.1, 66], "900 K": [0.11, 0.99, 8.0, 62]}, "conductivity_over_relaxation_time_by_axis_1e18_per_ohm_m_s": {"a": {"300 K": [0.21, 1.8, 10, 84], "600 K": [0.16, 1.4, 9.9, 82], "900 K": [0.12, 1.1, 9.1, 77]}, "c": {"300 K": [0.29, 2.2, 10, 33], "600 K": [0.19, 1.6, 7.5, 34], "900 K": [0.11, 0.87, 5.8, 32]}}, "undoped_seebeck_coefficient_microvolt_per_K": {"600 K": -108, "900 K": -27}, "undoped_seebeck_coefficient_with_scattering_by_density_of_states_microvolt_per_K": {"600 K": -455, "900 K": -185}, "undoped_seebeck_coefficient_by_axis_microvolt_per_K": {"a": {"600 K": -455, "900 K": -352}, "c": {"600 K": 187, "900 K": 263}}, "undoped_conductivity_over_relaxation_time_1e18_per_ohm_m_s": {"600 K": 0.002, "900 K": 0.042}, "undoped_conductivity_over_relaxation_time_by_axis_1e18_per_ohm_m_s": {"a": {"600 K": 0.0014, "900 K": 0.03}, "c": {"600 K": 0.0032, "900 K": 0.067}}, "undoped_carriers_of_each_sign_per_cm3": {"600 K": 6500000000000000.0, "900 K": 2e+17}, "fermi_level_above_the_conduction_band_bottom_eV": {"300 K": [0.01, 0.13, 0.29, 0.43], "600 K": [-0.07, 0.07, 0.24, 0.42], "900 K": [-0.21, -0.03, 0.16, 0.4]}, "conductivity_mass_in_electron_masses": {"300 K": [0.12, 0.15, 0.28, 0.42], "600 K": [0.16, 0.19, 0.31, 0.43], "900 K": [0.27, 0.28, 0.35, 0.45]}, "seebeck_mass_in_electron_masses": {"300 K": [0.11, 0.13, 0.96, 2.2], "600 K": [0.19, 0.28, 1.1, 2.0], "900 K": [0.61, 0.7, 1.2, 1.9]}, "highest_power_factor_over_relaxation_time_1e10_W_per_m_K2_s": {"300 K": 32, "600 K": 81, "900 K": 130}, "doping_at_that_power_factor_per_cm3": {"300 K": 5e+20, "600 K": 7e+20, "900 K": 1e+21}, "seebeck_coefficient_at_that_power_factor_microvolt_per_K": {"300 K": -91, "600 K": -128, "900 K": -146}, "with_a_coefficient_of_at_least_100_microvolt_per_K": {"highest_power_factor_over_relaxation_time_1e10_W_per_m_K2_s": {"300 K": 31}, "doping_at_that_power_factor_per_cm3": {"300 K": 4e+20}, "seebeck_coefficient_at_that_power_factor_microvolt_per_K": {"300 K": -101}}, "gap_of_these_bands_eV": 0.72}, "ground_state": {"method": "r²SCAN+rVV10", "program": "dft", "energy_above_hull_meV_per_atom": 0, "magnetic_order": "none"}, "notes_on_the_results": {"notes": ["The undoped crystal's own electrons and holes change the coefficient by 10 μV/K or more up to 10¹⁸ per cm³ at 900 K, and the second set's often at heavier doping and lower temperature too. Those values hang on the gap, and on giving electrons and holes the same relaxation time. r²SCAN usually makes a gap too narrow. HSE06 gives these bands a gap of 0.95 eV.", "The bands have a gap of 0.72 eV, against a gap of 0.72 eV without spin–orbit coupling.", "Within 0.3 eV of their bottom, the conduction bands have minima at the zone-boundary point k = (0, 0, 1.5) (one valley) and at the zone-boundary point k = (0.5, 0, 0.5) (3 valleys, 0.26 eV higher). Here k is in the reciprocal axes of the conventional cell. Valleys with a barrier of under 15 meV between them count as one. Where two bands cross, the interpolation can make the crossing look like a valley.", "The sums count the calculated bands' states within 1.2 eV of the band edges, with BoltzTraP2's limit on the Fermi function's argument (fd._FD_XMAX) set to 60. For the second set, our script finds the mean squared velocity at each energy in bins of 0.005 meV, on up to eight randomly shifted k-meshes.", "BoltzTraP2 interpolated the bands from 974 k-points that symmetry leaves distinct, and misses further points near the edges by about 1 meV. The crystal's lattice planes lie up to 8.9 Å apart, so each k-point near a band edge was put on a line of 16 across the zone, at right angles to those planes. As a check, the sums were repeated with lines of half as many, and with a Fourier series that is smoother from one line to the next, each time with other random shifts. That changes the given tables of Seebeck coefficients and conductivities by 3% or less, with a coefficient's size taken as at least 86 μV/K and at most 500.", "The undoped values hang on the gap, and the coefficient above all on the assumption that electrons and holes have the same relaxation time. At 600 K they hold only for a perfect crystal, since a real one's defects can outnumber so few carriers. At 300 K so few carriers cross the gap that they aren't given.", "The highest power factor is sought among the dopings of 10¹⁷ to 10²¹ per cm³ that give the coefficient the carriers' own sign, and leave the Fermi level within 0.5 eV of the gap. At 300 K its coefficient is under 100 μV/K in size, so the carriers' own conduction of heat would leave a poor thermoelectric.", "The remaining notes are on the crystal's structure and ground state.", "At its size, the gap in r²SCAN+rVV10 is typically 20 to 40% too narrow, by our tests, and can be under half the real one."]}, "run_times": {"this_property": ["r²SCAN single point, 2 runs (5 atoms): 5 s (100 k-points) and 7 s (392 k-points) on 4 vCPUs (AMD EPYC).", "r²SCAN single point with band energies, 2 runs (5 atoms, 242 k-points): 6 s (bands at 3 k-points) and 11 s (bands at 104 k-points) on 4 vCPUs (AMD EPYC).", "r²SCAN+SOC single point with band energies, 3 runs (5 atoms, 196 k-points): from 6 s (bands at 48 k-points) to 10 s (bands at 91 k-points) on 16 vCPUs (Intel Xeon), summing to 24 s.", "r²SCAN+SOC single point with band energies (5 atoms, 196 k-points, bands at 11 k-points): 11 s on 4 vCPUs (Intel Xeon).", "r²SCAN+SOC single point with band energies, 4 runs (5 atoms, 196 k-points): from 42 s to 1.7 min (both of those: bands at 204 k-points) on 4 vCPUs (Intel Xeon), summing to 5.1 min.", "BoltzTraP2, band interpolation and Boltzmann transport, 3 runs (5 atoms, 6 bands): from 44 s to 71 s (both of those: 974 irreducible k-points) on 4 vCPUs (AMD EPYC), summing to 2.7 min.", "BoltzTraP2, band interpolation and search for valleys (5 atoms, 6 bands, 165 irreducible k-points): 13 s on 4 vCPUs (AMD EPYC).", "Together these used 41 vCPU-minutes."]}}